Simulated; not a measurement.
{"formula": "PdTiO4", "space_group": "I4_1md", "property": "point defect", "of": {"defect": "Ta on Ti's site"}, "method": {"name": "r²SCAN supercell at one k-point, searched from several starting structures in PBEsol, relaxed in VASP, given its energies by single points in our DFT code, corrected for its size, and set against HSE06's band edges", "program": "VASP 6.6.1 for the supercells' structures, with our DFT code for their energies, our DFT code for the band edges and the permittivity, and pydefect 0.10.1 for the correction", "known_error": "Twenty donors' levels were 0.15 eV from measured ones on average, but the seven deeper than 0.1 eV were 0.4 off and the worst 1.4; formation energies were 0.5 eV off for Schottky and Frenkel pairs, nearly all in halides, and a like calculation of neutral oxygen vacancies was 0.8 eV off. All those tests but the oxygen vacancies' had VASP's energies for the supercells, and not our DFT code's. The cells weren't relaxed again in our DFT code, which would usually change the energies only slightly."}, "notes": ["Charges from +1 to −1 were calculated, in a supercell of 96 atoms whose images lie 11.0 Å apart. There, at one mean-value k-point, away from Γ, VASP relaxed ten defect structures with PBEsol, and then, with r²SCAN, the best at each charge that the defect held. A relaxation stops, often at its first step in the second functional, once it is predicted to gain under 4 meV more in the first or 8 meV in the second, and that gain is counted. One that runs out of steps may have up to 50 meV left. The size correction (after Kumagai and Oba) uses a static permittivity of 30 to 51 by axis.", "Only the nearest neighbours are listed, so longer bonds may be left out.", "Spin–orbit coupling is left out, though it is strong in the 5d shell of Ta, so any level or spin that involves that shell is less sure."], "caution": "Some of these results are doubtful; see the notes after them.", "structure": {"cell": {"a": 6.477, "c": 6.044}, "sites": [["Pd", "4a", 0, 0, 0], ["Ti", "4a", 0, 0, 0.4919], ["O", "8b", 0, 0.305, 0.5038], ["O", "8b", 0, 0.306, 0.99]], "relaxed_in": "r²SCAN", "starting_structure": "a calculated one from the Alexandria database"}, "values": {"host_band_gap_eV": 2.16, "stable_charges": [1, 0], "further_charges_may_be_stable": true, "transition_levels": [{"charges": "+1/0", "above_valence_band_eV": null, "below_conduction_band_eV": null}], "formation_energy_with_fermi_level_at_valence_band_top_eV": {"+1": -1.39, "0": null}, "formation_energy_with_fermi_level_in_mid_gap_eV": -0.31, "growth_for_these_energies": {"chemical_potentials_from_elements_at_0_K_eV": {"Ta": -10.46, "Ti": -9.69}, "in_equilibrium_with": ["the phases into which the crystal would decompose, in its place", "solid PdO₂ (structure by analogy)", "solid TiO₂ from the Materials Project", "solid Pd₂O₃ from OQMD", "solid Ta₂O₅ (structure by analogy)"]}}, "ground_state": {"method": "r²SCAN", "program": "our DFT code", "energy_above_hull_meV_per_atom": 27, "magnetic_order": "none"}, "notes_on_the_results": {"notes": ["Aligned by the mean electrostatic potential, HSE06's valence-band top lies 0.95 eV below r²SCAN's, and its conduction-band bottom 0.40 eV above r²SCAN's, whose gap is 0.81 eV with the supercell's settings. Unless it is said below, a deep level stays put while those edges move, so its depth changes by that edge's shift.", "The formation energies and levels are from single points in our DFT code with r²SCAN, at the same k-point, on the structures that VASP relaxed: the perfect cell's and the defect's at a charge of +1. The elements' energies are our DFT code's too, as the chemical potentials are. The structures, the spins, the orbitals that decide which states count and the band masses are VASP's. So are r²SCAN's own gap and band edges above.", "The level (+1/0) isn't settled: at a charge of 0, not every starting structure settled in the search for a distortion that traps its electron. It isn't known whether the defect can turn negative.", "At a charge of +1, it has 6 O at 1.98 Å, where Ti had 6 O at 1.91 to 1.98 Å.", "By these energies the crystal can't form from O₂ at 1000 K and 1 bar (−1.10 eV for O), so, of the growths that its competing phases allow, the one that needs the least of that gas is taken, whether or not it is the best. These energies put the crystal 27 meV per atom above its competing phases of other formulas, which is within the functional's error, so it is taken as level with them, which narrows the chemical potentials' range or fixes them.", "Where Ta has a partly filled d or f shell, its levels are less sure, since r²SCAN misplaces such a shell. At a charge of −1 the extra electrons spread widely from each of the search's usual starting structures that settled in PBEsol, whose conduction band lies too low. So four distorted starting structures were relaxed again at a k-point where that band lies 0.31 eV higher. None gave a settled structure with those electrons localised in the gap. A DX centre isn't ruled out.", "These further numbers aren't settled. With a calculated band mass of 0.88 free-electron masses, a hydrogen-like model would bind the electron at a charge of 0 by under 0.01 eV.", "These numbers aren't settled, and are only for information. With the Fermi level at the valence-band top, the formation energy came out at 0.77 eV or less at a charge of 0. A bound isn't a run's energy, but that of the next charge with a weakly bound carrier added.", "With the Fermi level less than 1.39 eV above the valence-band top its energy is below zero, so it would form until it had pushed the Fermi level back.", "The remaining notes are on the crystal's structure and ground state.", "In our tests on compounds of Rh, Ir, Pd, Pt or Au with oxygen or a halogen, so narrow a gap in r²SCAN was typically 45 to 65% narrower than HSE06's, which may itself be too wide."]}, "run_times": {"this_property": ["Our DFT code, r²SCAN single point (12 atoms, 72 k-points): 9 s on 4 vCPUs (Intel Xeon).", "Our DFT code, HSE06 single point with band energies (12 atoms, 5×5×5 k-mesh, bands at 5 k-points): 54 s on 16 vCPUs (Intel Xeon).", "Our DFT code, r²SCAN single point with band energies (12 atoms, 192 k-points, bands at 4 k-points): 11 s on 4 vCPUs (Intel Xeon).", "Our DFT code, r²SCAN DFPT Γ-point phonons, permittivity and Born charges with their ground state (12 atoms, 192 k-points, further k-points of its own for the field's response): 56 s on 16 vCPUs (Intel Xeon).", "pydefect, finite-size charge corrections, 10 runs: 2 to 3 s each on 4 vCPUs, summing to 21 s.", "Our DFT code, r²SCAN single point, 2 runs (96 atoms, 1 k-point): 45 s (charged cell) and 2.3 min on 4 vCPUs (Intel Xeon).", "Its runs, timed or not, include those on the perfect crystal, and any on an element, but not those behind its hull of competing phases."]}}